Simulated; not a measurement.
{"formula": "Li3NbO4", "space_group": "I-43m", "property": "point defect", "of": {"defect": "O vacancy", "site": ["O", "24g", 0.123, 0.123, 0.6372]}, "method": {"name": "HSE06 supercell at one k-point, with the atoms relaxed from where r²SCAN left them after a search in PBEsol, and corrected for its size, with r²SCAN's changes of energy in a larger supercell of 256 atoms", "program": "VASP 6.6.1, with our DFT code for the band gap and the permittivities, and pydefect 0.10.1 for the correction", "known_error": "Seven anion vacancies' levels were 0.5 eV from measured ones on average; those tests had no larger supercell and no relaxation in the hybrid."}, "notes": ["An element's sites are numbered in the order in which the structure lists them.", "In such a compound of Nb, HSE06's gap may be too wide as well as too narrow, and the levels' depths err with it.", "The remaining notes are on the crystal's structure and ground state.", "In a wide-gap oxide of Ti, V, Nb, Ta, Mo or W, the gap in r²SCAN is typically 0 to 15% below the measured edge of absorption, by our tests."], "caution": "Some of these results are doubtful; see the notes after them.", "values": {"host_band_gap_eV": 5.64, "stable_charges": [2, 1, 0], "further_charges_may_be_stable": true, "transition_levels": [{"charges": "+2/+1", "above_valence_band_eV": 3.54, "below_conduction_band_eV": 2.1}, {"charges": "+1/0", "above_valence_band_eV": 4.47, "below_conduction_band_eV": 1.17}], "capture_of_a_carrier": {"charge_before": 1, "captures": "hole", "zero_phonon_line_eV": 3.54, "relaxation_energy_eV": 1.25, "mean_phonon_energy_meV": 68, "huang_rhys_factor": 18.4, "classical_barrier_to_nonradiative_capture_eV": 1.05, "emission_peak_if_radiative_eV": 2.3, "emission_width_at_300_K_eV": 0.74}}, "structure": {"cell": {"a": 8.397}, "sites": [["Li", "24g", 0.1211, 0.1211, 0.3937], ["Nb", "8c", 0.3594, 0.3594, 0.3594], ["O", "8c", 0.1134, 0.1134, 0.1134], ["O", "24g", 0.123, 0.123, 0.6372]], "relaxed_in": "r²SCAN", "starting_structure": "a measured one from the Crystallography Open Database"}, "ground_state": {"method": "r²SCAN", "program": "our DFT code", "energy_above_hull_meV_per_atom": 0, "magnetic_order": "none"}, "notes_on_the_results": {"notes": ["Charges from +2 to 0 were calculated, in a supercell of 128 atoms whose images lie 11.9 Å apart. There, at one mean-value k-point, away from Γ, VASP relaxed 17 defect structures with PBEsol, and then, with r²SCAN, the best at each charge that the defect held. A relaxation stops, often at its first step in the second functional, once it is predicted to gain under 4 meV more in the first or 8 meV in the second, and that gain is counted. One that runs out of steps may have up to 50 meV left. The size correction (after Kumagai and Oba) uses a static permittivity of 17.3. Each of two sites of O had its own search through the charges. The numbers here are for the site O2, on which the defect costs least in r²SCAN, to within 0.1 eV, in mid-gap.", "VASP then relaxed the perfect cell and three of the defect's structures in HSE06, on the same lattice. The perfect cell's atoms moved by up to 0.02 Å, which gained 0.21 eV, and the defect's structures were given the same moves beforehand. The valence-band top is the perfect cell's highest level, moved by r²SCAN's step from its k-point to the true top. The gap of 5.64 eV is HSE06's by our DFT code on r²SCAN's structure, plus the 0.13 eV by which relaxing widened it at the cell's k-point.", "With r²SCAN, VASP also relaxed the states that are stable or nearly so in a larger supercell, of 256 atoms whose images lie 14.5 Å apart, and corrected them likewise. That changed their energies by 0.00 eV at +2, 0.00 eV at +1 and 0.00 eV at 0. HSE06 wasn't run in that cell, and its energies at those charges are given the same changes.", "As the Fermi level rises through the gap, the defect's charge seems to go from +2 to +1, then 0. (+2/+1) lies 3.54 eV above the valence-band top and 2.10 eV below the conduction-band bottom. (+1/0) lies 4.47 eV above the valence-band top and 1.17 eV below the conduction-band bottom.", "Counting from the valence-band top, the study from r²SCAN's energies, in HSE06's gap of 5.51 eV on r²SCAN's structure, has (+2/+1) at 3.50 eV; (+1/0) at 4.46 eV.", "At a charge of +2, its nearest Nb (at first 1.86 Å away) moves about 0.4 Å outwards, and its 5 nearest Li (at first 2.05 to 2.16 Å away) move about 0.25 Å outwards. At a charge of +1, with one unpaired electron and 76% of the atoms' spin on one Nb, its nearest Nb (at first 1.86 Å away) moves about 0.25 Å outwards, and its 5 nearest Li (at first 2.05 to 2.16 Å away) move about 0.2 Å outwards. At a charge of 0, its nearest Nb (at first 1.86 Å away) moves about 0.15 Å outwards, and its 5 nearest Li (at first 2.05 to 2.16 Å away) move by up to 0.2 Å outwards.", "The defect's own relaxation in HSE06 gained 0.02 eV at +2, 0.03 eV at +1 and 0.02 eV at 0.", "At a charge of +1 the defect can capture a hole from the valence-band top, which frees 3.54 eV. The atoms then move, by 2.3 amu^½ Å in mass-weighted distance, and give 1.25 eV to phonons, so the emission peaks at 2.30 eV. Of that relaxation, 0.37 eV is the correction for the cell's size, mostly for the ions' polarisation beyond it. The motion and its forces are only those within the cell. By the forces that set off that motion, the phonons' mean energy is 68 meV, and so the Huang–Rhys factor is 18. That makes the band 0.69 eV wide at half its height in the cold, and 0.74 eV at 300 K. The two states' parabolas cross 1.1 eV up, which is the classical barrier to capture without light. Any error in HSE06's gap passes into these energies. Stiff modes rule the phonons' mean energy, so the Huang–Rhys factor is a lower bound. In our one test, HSE06 put the emission of C in GaN 0.6 eV too low.", "No run was made at a negative charge, since the search stops where PBEsol shows no level of the defect's own for more electrons, so such a state isn't ruled out.", "The levels on the other site are only for information, and are from r²SCAN's energies in the first supercell, counted from HSE06's valence-band top. On O1 it costs 0.07 eV more in mid-gap, and has (+2/+1) at 3.32 eV; (+1/0) at 3.71 eV; (0/−1) at 4.91 eV; (−1/−2) at 5.34 eV. Another site is within 0.1 eV of the cheapest somewhere in the gap, and its donor and acceptor levels may differ from the reported site's by over 0.25 eV, so the real crystal may have both sites' levels.", "The study in r²SCAN has these doubts, which the hybrid hasn't tested. A separate search, for the crystal's neutral vacancies, which our DFT code relaxed from a learned potential's guesses, found this defect lower without the larger supercell, with a formation energy at the valence-band top of 1.61 eV at a charge of 0, though perhaps on another site. So a stable charge or a level may be missing or wrong here."]}, "run_times": {"this_property": ["Our DFT code, r²SCAN single point (32 atoms, 32 k-points): 11 s on 4 vCPUs (AMD EPYC).", "Our DFT code, HSE06 single point with band energies (32 atoms, 3×3×3 k-mesh, bands at 3 k-points): 59 s on 16 vCPUs (AMD EPYC).", "Our DFT code, r²SCAN single point with band energies (32 atoms, 4×4×4 k-mesh, bands at 4 k-points): 7 s on 4 vCPUs (AMD EPYC).", "Our DFT code, r²SCAN DFPT Γ-point phonons, permittivity and Born charges with their ground state (32 atoms, 32 k-points, further k-points of its own for the field's response): 29 s on 16 vCPUs (AMD EPYC).", "pydefect, finite-size charge corrections, 25 runs: 2 to 4 s each on 4 vCPUs (AMD EPYC), summing to 75 s.", "Its runs, timed or not, include those on the perfect crystal, and the semilocal search for the defect's structures."]}}